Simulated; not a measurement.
{"formula": "Ni3Sb4O6F6", "space_group": "I-43m", "property": "Mössbauer parameters", "of": {"nucleus": "121Sb"}, "method": {"name": "r²SCAN", "program": "dft", "known_error": "In our tests its isomer shifts missed 16 measured ones by 0.5 mm/s on average, and its quadrupole couplings missed 83 measured ones of various elements, three of them Sb's, by 10% in the median."}, "notes": ["The hyperfine field rests on the calculated magnetic order, leaves out its orbital and dipolar parts, and isn't given as a value. At Sb in Pd₂MnSb it was 15% too large (Phys. Rev. C 13, OSTI 7362589).", "The isomer shift is against InSb, from the density at the nucleus by a straight line that is fitted to measured shifts. In our tests that line put InSb itself at +0.47 mm/s, and not at zero. How well it ranks similar crystals hasn't been tested.", "Spin–orbit coupling is left out, which can move the gradients at and beside Sb. In our tests it moved some heavy elements' by next to nothing, and Bi's in Bi₂Se₃ by over half.", "The gradients are those of the magnetic state, whose order, uneven filling of the orbitals or slight distortion can give a site a gradient or an asymmetry that the structure's symmetry forbids.", "The remaining notes are on the crystal's structure and ground state.", "In our tests on oxides of divalent Mn or Ni, the gap in r²SCAN with a U was mostly too narrow, by up to 1.8 eV.", "r²SCAN+U can choose the wrong magnetic order, or give one to a crystal that really has none."], "values": {"sites": {"Sb": {"isomer_shift_mm_per_s": -4.7, "quadrupole_coupling_mm_per_s": 17.08, "Vzz_1e21_V_per_m2": -39.0, "asymmetry": 0, "Vzz_axis": "along ⟨111⟩", "contact_hyperfine_field_T": null}}}, "structure": {"cell": {"a": 8.103}, "sites": [["Ni", "6b", 0, 0.5, 0.5], ["Sb", "8c", 0.1622, 0.1622, 0.1622], ["O", "12e", 0.251, 0, 0], ["F", "12d", 0.25, 0.5, 0]], "relaxed_in": "r²SCAN+U (U = 2.4 eV on Ni)", "starting_structure": "a measured one from the Crystallography Open Database"}, "ground_state": {"method": "r²SCAN+U", "program": "dft", "energy_above_hull_meV_per_atom": 0, "magnetic_order": "antiferromagnetic"}, "notes_on_the_results": {"notes": ["The parameters are for atoms at rest. They are calculated without the U, on the structure and in the magnetic order that r²SCAN+U gave. The coupling is eQVzz, for a tabulated quadrupole moment Q of −543 mb (Stone, IAEA, INDC(NDS)-0833, 2021).", "At Sb the calculation gives a contact hyperfine field of size 2.3 T.", "By Löwdin's projections, Sb's valence shell holds 1.72 s and 1.79 p electrons, of which the p orbital along the axis of Vzz holds 0.83 electrons, and the two across it 0.48 each on average. These counts move charge from anions to cations, so they compare only between sites with like neighbours, and to about 0.03 electron. They can explain a change of tens of percent in a gradient, but no smaller one. In a few test crystals an s electron was worth about −19 mm/s of shift, and a p electron +1."]}, "run_times": {"this_property": ["r²SCAN single point (38 atoms, 3×3×3 k-mesh, spin-polarised): 76 s on 4 vCPUs (AMD EPYC).", "r²SCAN single point, 2 runs (38 atoms, 5×5×5 k-mesh, spin-polarised): 20 to 49 s each on 16 vCPUs (AMD EPYC).", "r²SCAN single point with electric field gradients (38 atoms, 5×5×5 k-mesh, spin-polarised): 26 s on 16 vCPUs (AMD EPYC).", "Together these used 30 vCPU-minutes."]}}